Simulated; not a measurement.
{"film": "amorphous In₂O₃", "defect": "an added H₂ molecule", "series": "H₂ molecules in amorphous In₂O₃, from site to site", "method": "Plane-wave PAW DFT in our DFT code, at the one k-point (¼, ¼, ¼) and at the film's own fixed lattice. r²SCAN found the structures, with the middle of a smooth cutoff at 330 eV in the searches and then at 540 eV. HSE06, DD-PBE0 and HISS are single points at those structures, at 510 eV. DD-PBE0 has 1/ε∞ = 0.243 of exact exchange, by the film's calculated ε∞, and HISS is a double range-separated hybrid. An even number of electrons was relaxed without spin, and then tested for a lower magnetic state in r²SCAN, but in the hybrids only at saddles with a narrow gap. \"HSE06, relaxed\" is no single point, but has each structure converged again in HSE06. At each charge DFT relaxed starting structures about the site, and for a full shell that stayed there a learned potential proposed more. The lowest form at the site was taken, which needn't be the lowest in the cell. Where hops were searched, it then settled, step by step, into any lower minimum that it reaches with its electrons kept, either over less than 0.2 eV or, if that minimum is no hop away, by a way no higher than its lowest hop. Values are for the settled form unless they say otherwise. Only intact H₂ was searched, and a split pair may lie lower. Its turning is treated as a harmonic vibration, which is crude in a wide void. A formation energy has the Fermi level at the conduction edge, counts O from ½O₂ and H from ½H₂ at rest, and has Kumagai and Oba's correction for a charge's images. A level (q/q′) is the Fermi level at which those charges tie. Levels are counted from the same method's conduction edge in the perfect cell, with its atoms at rest, so a negative one is in the gap and a positive one in the band. That edge is at Γ, from a 2×2×2 mesh. Electrons that spread over more than a quarter of the atoms are the band's, and give no value. Atoms' shares and charges, lengths and harmonic wavenumbers are r²SCAN's. A free energy adds the ideal gas and three modes for each atom that comes or goes, and no other change in the film's vibrations or edges. To see whether the glass itself had relaxed, each full shell's form was undone, with any missing O put back in the best of up to 25 holes. A form one hop away wasn't, and may include such a gain. It's the end of one of the lowest few hops, and others may end lower. In, Ga and Zn count as bonded to O within 2.65, 2.35 and 2.5 Å, and to H within 2.45, 2.2 and 2.25. A bond to O is broken or made if it passes that by 0.15 Å on both sides. Coordinates are in Å from the O, the vacant site, the H or the middle of two H.", "film's_making": "The film is modelled by 7 cubic, periodic and stoichiometric cells of 180 atoms, with no surface and no hydrogen of their own. A learned potential cooled each from a melt, at 30 K/ps from 1,900 to 700 K, at no pressure. Most compositions were cooled more slowly, but those like this one then tend to crystallise. 5 more of this film's cells were dropped for beginning to crystallise. r²SCAN relaxed the cells to zero pressure, though a cube keeps a shear stress of about 1 GPa, and aged them: it put a vacancy (neutral, and +2) or a proton at each O, or a hydride beside each metal atom, relaxed, undid that and relaxed again, and kept any form that was over 0.04 eV lower with no O–O or metal–metal bond. A wider search can still find lower ones. A sputtered or ALD film isn't made so, and its structure may differ.", "known_errors": "At 34 sites r²SCAN's search was repeated with twice the effort and another seed. Of their 60 forms, 49 kept their energy within 0.05 eV. Seven came out lower, by up to 0.4 eV (about 30% of r²SCAN's gap), and four higher, by up to 0.75. Forms in five compositions were relaxed again in cells eight times as large, in r²SCAN at the lower cutoff and with no new search. Some bare vacancies then gave their electrons to the band, and fell by 0.4 to 1.5 eV (30% of r²SCAN's gap or more), so the small cell can hold forms that a film wouldn't. They were all three neutral ones whose filled level lay within 0.3 eV of the conduction edge, three of 13 from there to 0.7, and seven of nine at +1 within 0.6, but none of 13 deeper forms. With electrons kept at the defect, 39 levels moved by 0.05 eV (root mean square; 4% of that gap), and 81 formation energies by 0.06, but 20 others, in which more than five atoms move over 0.5 Å, by 0.18 (15%). At the same structures, 16 r²SCAN levels differed in VASP by 0.04 eV, and 40 formation energies by 0.07 (root mean squares; 3 and 5% of the gap). From each method's conduction edge, 29 levels lay on average 0.57 eV higher in r²SCAN than in the RPA with G₀W₀'s edge, and 0.40 higher in HSE06 (19 and 14% of G₀W₀'s gap). DD-PBE0's and HISS's differed from the RPA's by 2 and 5% of it (root mean squares), though their gaps are 17% wider.", "lab_check": "We found no measured energy of H₂ in such a film, so that is unchecked. In crystalline ZnO, r²SCAN's harmonic H–H stretch was 1.4% under the one that measured lines imply.", "cell": {"atoms": "In72 O108", "side_Å": 13.45, "film's_density_g/cm³": 6.77}, "site": "cell 6, site 127, an O that was chosen beside its cell's widest void", "cell's_gap_eV": {"r²SCAN": 0.92, "HSE06": 1.88, "DD-PBE0": 2.5, "HISS": 2.83, "HSE06, relaxed": 1.95}, "charges": [{"charge": "0", "starting_structures": "33, of which 4 went to another place or bonding", "hydrogen_is": "H₂", "hydrogen": [{"nearest_O_Å": 2.218, "other_H_Å": 0.752, "Bader_charge_e": 0.01}, {"nearest_O_Å": 2.234, "other_H_Å": 0.752, "Bader_charge_e": -0.02}], "from_the_chosen_site_Å": 2.78, "film's_change": {"furthest_move": "O by 0.16 Å"}, "atoms_within_3.5_Å_xyz": "H -0.36 0.10 -0.04; H 0.36 -0.10 0.04; O -1.95 1.32 -0.98; O 2.48 0.20 0.68; O -1.93 -1.48 -1.00; In -0.30 1.44 -2.22; O 0.19 -0.19 2.78; O 1.64 -2.19 -0.91; In 1.91 2.13 0.48; O 0.21 2.66 1.51; In -0.31 -2.44 -1.84; O 0.00 -0.47 -3.14; O 1.43 2.38 -1.59; In 3.20 -0.75 -1.02", "H's_wavenumbers_cm⁻¹": [4220, 663, 540, 502, 307, 302], "formation_energy_eV": {"r²SCAN": 0.11, "HSE06": 0.19, "DD-PBE0": 0.19, "HISS": 0.11, "HSE06, relaxed": 0.19}, "a_lower_form_one_hop_away": {"hop": "from H₂ to one H on metal and a hydroxyl", "barrier_in_r²SCAN_eV": 0.41, "formation_energy_eV": {"r²SCAN": -0.05, "HSE06": 0.06, "DD-PBE0": 0.05, "HISS": 0.13, "HSE06, relaxed": 0.05}}, "to_add_for_a_free_energy_eV": {"for its H, against 0.05 bar of H₂": {"100 °C": 0.61, "250 °C": 0.82, "400 °C": 1.03}}}], "note_on_the_runs": "A run of rough relaxations has up to four, with the time of all and the steps of the longest.", "run_times": ["rough r²SCAN relaxations of a search, in our DFT code, 11 runs (180 to 182 atoms): 38 to 802 s each on 8 vCPUs (AMD EPYC).", "relaxations with a learned potential, and not DFT (182 atoms): 8 s on one shared H100.", "r²SCAN relaxation and single point, in our DFT code (182 atoms): 308 s on 8 vCPUs (AMD EPYC).", "single points in HSE06, DD-PBE0, HISS, with the search for lower states, in our DFT code, 2 runs (180 to 182 atoms): 39 to 45 s each on one H200.", "HSE06 relaxation and single point, in our DFT code, 2 runs (180 to 182 atoms): 21 to 29 s each on one H200.", "r²SCAN force constants by finite differences, in our DFT code (182 atoms): 519 s on 8 vCPUs (AMD EPYC).", "the molecule H₂ in each method, in our DFT code (2 atoms): 69 s on one H200.", "r²SCAN relaxation and single point, in our DFT code (180 atoms): 14 s on one H200.", "single points in r²SCAN, HSE06, DD-PBE0, HISS, with the search for lower states, in our DFT code (180 atoms): 143 s on one H200.", "single points in HSE06, with the search for lower states, in our DFT code (180 atoms): 47 s on one H200."]}